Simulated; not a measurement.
{"material": "LaRh₃ on AlGaAs₂(001)", "family": "metallic compounds on III–V and II–VI semiconductors", "design": {"semiconductor": "AlGaAs2", "face": "(001)", "contact": "LaRh3"}, "name": "LaRh₃ on AlGaAs₂(001)", "semiconductor": "AlGaAs2", "semiconductor_face": "(001)", "contact": "LaRh3", "contact_structure": "relaxed from COD 1539391", "contact_space_group": "R-3m", "spin": "none, so any magnetic order is left out", "terminating_element": null, "segregated_element": null, "method": "Periodic cells of alternating semiconductor and contact, each with two interfaces and its own orientation of the contact, which takes the strain. The learned potential PET-MAD chose each cell's endings and arrangement. Our DFT code then relaxed all but the semiconductor's middle in r²SCAN (with that build's own PAW datasets, at 480 eV). That build's own runs of the bulk crystals set its energies and levels against tables of the crystals' lattices, energies of formation and HSE06 band edges. Those tables and the comparison with measurements were made beforehand, with older builds of our DFT code. A barrier joins r²SCAN's Fermi level to the bulk's HSE06 band edges through the electrostatic potential in that middle, with spin–orbit coupling in the valence edge. It and the interface energy are means of the cell's two interfaces. The interface energy is against the bulk semiconductor and the strained contact, whose strain energy is the learned potential's, at the chemical potentials given, which are in the middle of any range that is left free, and against the pure element for any added atoms. That with no reservoir has each cell at the potentials that favour it least, of those that the two crystals allow with the difference between the two mixed elements held as given. A relaxation has settled once its forces are under 0.12 eV/Å and the next step promises under 0.03 eV, or once they are under 0.35 eV/Å and two steps have gained under 0.03 eV.", "check_against_measurements": {"summary": "This method failed its comparison with measurements on such contacts. Against 47 published barriers of cleanly laid contacts on III–V crystals, nearly all pure metals and two on an antimony-covered face, it was 0.30 eV off (root mean square), and 0.19 eV too low on average. The difference between two contacts on one crystal was 0.22 eV off, which is worse than the 0.17 eV of predicting none, though the difference between two semiconductors under one metal did beat that. These compounds, the ordered alloys and interface energies are unchecked. So these values are this method's, and aren't known to be a real contact's.", "properties": {}}, "notes": ["arsenic's chemical potential is against its layers as r²SCAN relaxed them, which lie much further apart than in grey arsenic", "every interface is clean and at 0 K; the search lets the outer 3 to 4 Å of each crystal mix, which for a reactive metal can take up most or all of the contact, as that may be only 11 Å thick", "the search is short and can miss the lowest arrangement, and the barriers have no image lowering or band bending", "the k-mesh is shifted to leave out the zone's centre, so states at a band's very edge aren't sampled; a negative barrier means that the Fermi level lies in the band, and its size is rough", "VASP supplied the band edges' small steps from the k-mesh to the true extrema, and the spin–orbit shift", "the two mixed elements' chemical potentials differ as the energies of formation of AlAs and GaAs do, or as nearly as the contact allows", "AlGaAs₂ is an ordered crystal, which stands for the alloy with equal parts", "a parent compound's calculated gap is 0.2 to 0.4 eV too narrow, so this crystal's is probably narrower than the real alloy's"], "caution": "Some of these results are doubtful; see the notes after them.", "electron_barrier_eV": 0.66, "hole_barrier_eV": 1.08, "hse06_band_gap_eV": 1.74, "interface_energy_J_per_m2": -0.51, "interface_energy_with_no_reservoir_J_per_m2": 0.4, "values_are": "means over the cells", "cells_without_a_result": 0, "barrier_standard_error_eV": 0.12, "barrier_standard_error_is": "from these cells' scatter", "chemical_potentials_against_the_elements_eV": {"Al": -0.79, "Ga": -0.45, "As": -0.45, "La": -1.1, "Rh": -0.37}, "cells": [{"contact_face": "(10-11)", "contact_strains_percent": [6.8, -5.3], "area_angstrom2": 48.4, "formula": "Al12As27Ga12La15Rh28", "electron_barrier_eV": 0.55, "hole_barrier_eV": 1.19, "interface_energy_J_per_m2": -0.66, "rough_electron_barriers_at_the_semiconductors_upper_and_lower_faces_from_the_field_in_its_middle_eV": [0.34, 0.75], "k_mesh": [6, 4, 1], "largest_force_eV_per_angstrom": 0.096, "relaxation_settled": true, "thickest_mixed_layer_angstrom": 1.7, "contact_atoms": 43, "contact_atoms_over_3.6_angstrom_from_the_semiconductors": 30, "structure_from_the_learned_potential": {"lattice_angstrom": [[4.015, 4.015, 0.0], [-8.029, 4.015, 0.0], [5.304, 0.069, 41.512]], "species": ["Rh", "Rh", "Rh", "Rh", "Rh", "Rh", "La", "La", "Rh", "Rh", "La", "La", "As", "As", "As", "Al", "Al", "Al", "As", "As", "As", "Ga", "Ga", "Ga", "As", "As", "As", "Al", "Al", "Al", "As", "As", "As", "Ga", "Ga", "Ga", "As", "As", "As", "Al", "Al", "Al", "As", "As", "As", "Ga", "Ga", "Ga", "As", "As", "As", "Al", "Al", "Al", "As", "As", "As", "Ga", "Ga", "Ga", "La", "La", "As", "As", "As", "La", "Rh", "La", "Rh", "La", "Rh", "Rh", "Rh", "Rh", "Rh", "Rh", "La", "Rh", "La", "Rh", "La", "Rh", "Rh", "Rh", "Rh", "Rh", "Rh", "Rh", "La", "Rh", "La", "Rh", "La", "Rh"], "cartesian_positions_angstrom": [[-3.646, 7.563, -16.419], [-5.666, 5.532, -16.421], [-5.086, 2.948, -16.006], [-2.506, 2.361, -15.958], [-0.474, 4.401, -15.954], [-0.001, 1.91, -15.258], [2.136, 3.815, -14.532], [-3.522, 5.36, -14.3], [-6.341, 4.206, -14.058], [-1.605, 3.487, -13.735], [-0.142, 6.028, -13.091], [0.024, 1.925, -12.222], [-5.834, 4.027, -11.599], [-2.188, 4.005, -11.395], [1.943, 4.051, -11.333], [-2.035, 6.073, -10.052], [-5.848, 6.02, -9.938], [-2.126, 2.024, -9.837], [0.036, 1.993, -8.597], [-3.932, 6.035, -8.492], [-0.104, 6.035, -8.492], [0.001, 3.995, -7.118], [0.003, 0.029, -7.096], [-4.014, 4.017, -7.063], [-6.028, 4.025, -5.666], [2.006, 4.017, -5.686], [-1.994, 4.003, -5.674], [-2.007, 6.022, -4.256], [2.007, 2.007, -4.256], [-2.007, 2.007, -4.256], [-0.0, 6.022, -2.844], [-4.015, 6.022, -2.844], [0.0, 2.007, -2.844], [-4.015, 4.015, -1.422], [0.0, 0.0, -1.422], [-0.0, 4.015, -1.422], [-6.022, 4.015, -0.0], [2.007, 4.015, -0.0], [-2.007, 4.015, -0.0], [-2.007, 6.022, 1.411], [2.007, 2.007, 1.411], [-2.007, 2.007, 1.411], [-0.0, 6.022, 2.822], [-4.015, 6.022, 2.822], [0.0, 2.007, 2.822], [-4.015, 4.015, 4.245], [0.0, 0.0, 4.245], [-0.0, 4.015, 4.245], [-6.02, 3.991, 5.706], [2.006, 4.006, 5.687], [-2.005, 4.03, 5.662], [-2.033, 2.031, 7.032], [-2.073, 5.979, 7.118], [-5.965, 6.022, 7.096], [-0.031, 6.001, 8.495], [0.008, 1.914, 8.478], [-4.021, 5.954, 8.666], [0.868, 3.947, 9.575], [-4.782, 3.863, 9.932], [-7.305, 4.0, 9.962], [-1.91, 2.337, 10.883], [-5.59, 6.38, 11.617], [0.077, 4.25, 12.036], [-4.059, 3.841, 12.329], [0.071, 0.616, 12.561], [-2.062, 5.654, 13.642], [0.13, 2.709, 13.965], [-2.429, 1.542, 14.52], [-4.274, 7.352, 14.579], [-5.77, 4.992, 14.948], [-5.095, 2.511, 16.142], [-3.217, 4.424, 16.1], [-0.66, 3.885, 16.228], [-0.188, 1.345, 16.548], [1.859, 3.37, 16.571], [-3.575, 6.828, 17.12], [-2.937, 2.159, 18.011], [-1.881, 5.114, 18.271], [-5.42, 4.671, 18.674], [3.054, 4.144, 18.834], [0.129, 3.076, 19.228], [-3.286, 6.535, 19.889], [-2.792, 4.043, 20.532], [-0.8, 6.031, 20.526], [-2.211, 1.427, 20.844], [0.368, 0.81, 21.099], [2.433, 2.87, 21.112], [-5.149, 4.369, 21.68], [-0.567, 3.807, 22.548], [-3.448, 2.674, 22.791], [-3.026, 6.266, 23.008], [-6.608, 5.83, 23.34], [-1.452, 0.678, 23.763], [-4.902, 4.12, 24.287]]}, "structure_relaxed_in_r2scan": {"lattice_angstrom": [[4.015, 4.015, 0.0], [-8.029, 4.015, 0.0], [5.246, 0.142, 41.532]], "species": ["Rh", "Rh", "Rh", "Rh", "Rh", "Rh", "La", "La", "Rh", "Rh", "La", "La", "As", "As", "As", "Al", "Al", "Al", "As", "As", "As", "Ga", "Ga", "Ga", "As", "As", "As", "Al", "Al", "Al", "As", "As", "As", "Ga", "Ga", "Ga", "As", "As", "As", "Al", "Al", "Al", "As", "As", "As", "Ga", "Ga", "Ga", "As", "As", "As", "Al", "Al", "Al", "As", "As", "As", "Ga", "Ga", "Ga", "La", "La", "As", "As", "As", "La", "Rh", "La", "Rh", "La", "Rh", "Rh", "Rh", "Rh", "Rh", "Rh", "La", "Rh", "La", "Rh", "La", "Rh", "Rh", "Rh", "Rh", "Rh", "Rh", "Rh", "La", "Rh", "La", "Rh", "La", "Rh"], "cartesian_positions_angstrom": [[-3.618, 7.597, -16.399], [-5.677, 5.524, -16.406], [-5.086, 2.966, -16.062], [-2.532, 2.364, -15.96], [-0.489, 4.424, -15.943], [-0.021, 1.943, -15.167], [2.123, 3.831, -14.549], [-3.559, 5.41, -14.3], [-6.312, 4.186, -14.044], [-1.701, 3.521, -13.741], [-0.163, 6.037, -13.11], [0.02, 1.897, -12.255], [-5.827, 4.013, -11.561], [-2.166, 3.99, -11.371], [1.902, 4.05, -11.31], [-2.025, 6.059, -10.044], [-5.864, 6.006, -9.932], [-2.113, 2.024, -9.821], [0.04, 1.987, -8.568], [-3.937, 6.026, -8.487], [-0.094, 6.031, -8.473], [0.002, 3.99, -7.113], [0.004, 0.021, -7.097], [-4.014, 4.014, -7.064], [-6.028, 4.024, -5.657], [2.006, 4.015, -5.676], [-1.996, 4.004, -5.664], [-2.007, 6.022, -4.256], [2.007, 2.007, -4.256], [-2.007, 2.007, -4.256], [0.0, 6.022, -2.844], [-4.015, 6.022, -2.844], [0.0, 2.007, -2.844], [-4.015, 4.015, -1.422], [0.0, 0.0, -1.422], [0.0, 4.015, -1.422], [-6.022, 4.015, 0.0], [2.007, 4.015, 0.0], [-2.007, 4.015, 0.0], [-2.007, 6.022, 1.411], [2.007, 2.007, 1.411], [-2.007, 2.007, 1.411], [0.0, 6.022, 2.822], [-4.015, 6.022, 2.822], [0.0, 2.007, 2.822], [-4.015, 4.015, 4.245], [0.0, 0.0, 4.245], [0.0, 4.015, 4.245], [-6.017, 3.988, 5.692], [2.008, 4.004, 5.672], [-2.001, 4.016, 5.646], [-2.025, 2.024, 7.041], [-2.051, 5.968, 7.107], [-5.955, 6.016, 7.091], [-0.013, 5.969, 8.471], [0.02, 1.881, 8.45], [-4.005, 5.902, 8.617], [0.922, 3.908, 9.519], [-4.783, 3.818, 9.905], [-7.323, 3.932, 9.92], [-1.88, 2.272, 10.904], [-5.665, 6.315, 11.612], [0.089, 4.182, 12.002], [-4.058, 3.794, 12.304], [0.059, 0.52, 12.556], [-2.038, 5.62, 13.547], [0.082, 2.671, 14.028], [-2.41, 1.435, 14.501], [-4.185, 7.242, 14.594], [-5.767, 4.923, 14.933], [-5.122, 2.559, 16.138], [-3.159, 4.626, 16.054], [-0.65, 3.94, 16.232], [-0.2, 1.366, 16.549], [1.883, 3.345, 16.567], [-3.587, 6.922, 17.189], [-2.917, 2.235, 17.931], [-1.84, 5.157, 18.296], [-5.43, 4.723, 18.691], [3.007, 4.193, 18.877], [0.105, 3.14, 19.197], [-3.292, 6.562, 19.892], [-2.846, 4.085, 20.549], [-0.812, 6.129, 20.564], [-2.246, 1.491, 20.81], [0.321, 0.826, 21.101], [2.43, 2.922, 21.133], [-5.21, 4.449, 21.718], [-0.602, 3.873, 22.514], [-3.465, 2.75, 22.797], [-3.055, 6.306, 23.132], [-6.696, 5.891, 23.356], [-1.529, 0.754, 23.742], [-4.94, 4.178, 24.303]]}}, {"contact_face": "(0001)", "contact_strains_percent": [6.8, 2.7], "area_angstrom2": 80.6, "formula": "Al20As43Ga21La21Rh50", "electron_barrier_eV": 0.78, "hole_barrier_eV": 0.96, "interface_energy_J_per_m2": -0.37, "depth_of_the_deepest_atom_whose_bonding_differs_from_the_bulks_angstrom": 4.1, "k_mesh": [6, 2, 1], "largest_force_eV_per_angstrom": 0.05, "relaxation_settled": true, "thickest_mixed_layer_angstrom": 4.0, "contact_atoms": 71, "contact_atoms_over_3.6_angstrom_from_the_semiconductors": 36, "structure_from_the_learned_potential": {"lattice_angstrom": [[4.015, 4.015, 0.0], [-12.044, 8.029, 0.0], [-3.888, 4.842, 39.726]], "species": ["Rh", "Rh", "Rh", "Rh", "Rh", "Rh", "Rh", "Rh", "Rh", "As", "La", "La", "As", "La", "Rh", "Rh", "Rh", "Rh", "Rh", "Rh", "As", "As", "As", "Al", "Al", "La", "Al", "La", "Al", "Al", "As", "As", "As", "As", "As", "Ga", "Ga", "Ga", "Ga", "Ga", "As", "As", "As", "As", "As", "Al", "Al", "Al", "Al", "Al", "As", "As", "As", "As", "As", "Ga", "Ga", "Ga", "Ga", "Ga", "As", "As", "As", "As", "As", "Al", "Al", "Al", "Al", "Al", "As", "As", "As", "As", "As", "Ga", "Ga", "Ga", "Ga", "Ga", "As", "As", "As", "As", "As", "Al", "Al", "Al", "Al", "Al", "As", "As", "As", "As", "Ga", "As", "Ga", "La", "Ga", "Rh", "Rh", "Rh", "Rh", "Rh", "Ga", "Rh", "Ga", "As", "As", "La", "La", "La", "Rh", "Rh", "Ga", "As", "Rh", "Rh", "Rh", "Rh", "Rh", "Rh", "Rh", "Rh", "Rh", "La", "La", "La", "Rh", "Rh", "Rh", "Rh", "Rh", "Rh", "La", "La", "La", "Rh", "Rh", "Rh", "Rh", "Rh", "Rh", "Rh", "Rh", "Rh", "La", "La", "La", "Rh", "Rh", "Rh", "La", "La", "La"], "cartesian_positions_angstrom": [[-0.302, 1.405, -15.61], [-6.857, 7.92, -15.611], [-1.506, 6.709, -15.646], [-6.237, 5.3, -15.585], [-2.843, 2.06, -15.446], [-0.834, 4.027, -15.439], [-4.217, 7.284, -15.424], [-7.656, 10.606, -15.289], [-9.597, 8.609, -15.246], [-11.422, 8.384, -13.664], [-4.995, 9.824, -13.66], [-3.325, 4.766, -13.576], [-7.764, 8.698, -13.464], [1.589, 3.456, -13.52], [-2.451, 7.872, -13.447], [-0.472, 5.871, -13.321], [-6.19, 6.683, -13.252], [-1.066, 2.192, -13.079], [-9.637, 8.584, -11.915], [-7.711, 10.635, -11.906], [-4.262, 7.2, -11.952], [-0.859, 4.187, -11.609], [-5.065, 3.436, -11.421], [-6.838, 5.19, -11.324], [0.124, 1.024, -11.159], [-2.663, 1.995, -10.575], [-9.525, 10.218, -10.135], [-6.519, 8.069, -10.212], [-10.038, 7.073, -10.1], [-2.015, 5.828, -9.785], [-8.069, 5.909, -8.886], [0.167, 2.052, -8.737], [-4.239, 5.952, -8.726], [-7.838, 10.15, -8.382], [-0.194, 6.036, -8.184], [-3.976, 7.904, -7.239], [0.055, 0.17, -7.095], [-0.026, 3.952, -7.059], [-7.983, 8.006, -7.074], [-4.091, 4.144, -7.024], [-9.998, 8.037, -5.673], [-2.086, 8.065, -5.658], [-5.951, 8.008, -5.714], [2.034, 4.013, -5.686], [-2.04, 3.992, -5.649], [-6.022, 10.037, -4.256], [-2.007, 6.022, -4.256], [-6.022, 6.022, -4.256], [-10.037, 10.037, -4.256], [-2.007, 2.007, -4.256], [-8.029, 6.022, -2.844], [-0.0, 6.022, -2.844], [-4.015, 6.022, -2.844], [-8.029, 10.037, -2.844], [0.0, 2.007, -2.844], [-8.029, 8.029, -1.422], [-4.015, 4.015, -1.422], [-4.015, 8.029, -1.422], [0.0, 0.0, -1.422], [0.0, 4.015, -1.422], [-10.037, 8.029, -0.0], [-2.007, 8.029, -0.0], [-6.022, 8.029, -0.0], [2.007, 4.015, -0.0], [-2.007, 4.015, -0.0], [-6.022, 10.037, 1.411], [-2.007, 6.022, 1.411], [-6.022, 6.022, 1.411], [-10.037, 10.037, 1.411], [-2.007, 2.007, 1.411], [-8.029, 6.022, 2.822], [-0.0, 6.022, 2.822], [-4.015, 6.022, 2.822], [-8.029, 10.037, 2.822], [0.0, 2.007, 2.822], [-8.029, 8.029, 4.245], [-4.015, 4.015, 4.245], [-4.015, 8.029, 4.245], [0.0, 0.0, 4.245], [0.0, 4.015, 4.245], [-10.02, 8.054, 5.745], [-2.021, 8.081, 5.655], [-6.032, 8.012, 5.742], [2.04, 3.924, 5.668], [-2.027, 4.046, 5.624], [-2.076, 6.063, 6.983], [-2.034, 1.986, 6.89], [-9.946, 10.029, 7.234], [-5.985, 10.049, 7.142], [-6.096, 5.993, 7.185], [-0.181, 2.306, 8.496], [0.014, 5.997, 8.317], [-7.792, 9.967, 8.814], [-8.124, 5.623, 8.758], [-2.632, 3.98, 9.497], [-4.012, 5.974, 8.614], [-7.002, 7.807, 9.677], [-1.747, 7.789, 10.008], [2.36, 4.613, 9.747], [-10.09, 10.232, 9.719], [4.452, 3.48, 10.765], [-0.241, 4.254, 10.057], [-2.337, 2.447, 11.361], [-4.66, 7.619, 10.364], [0.106, 1.925, 11.422], [-8.202, 6.329, 11.242], [-5.827, 6.111, 12.026], [-9.531, 8.457, 11.391], [-0.511, 5.974, 12.049], [-6.854, 9.327, 12.656], [-3.001, 4.818, 12.95], [2.126, 3.865, 12.887], [-5.651, 3.885, 13.372], [-0.731, 2.772, 13.589], [-3.995, 7.959, 12.783], [-8.018, 6.587, 13.731], [-5.508, 6.508, 14.456], [-1.939, 3.814, 15.803], [3.474, 2.616, 15.635], [-4.585, 4.459, 15.869], [0.827, 3.24, 15.826], [-5.923, 10.434, 15.495], [-2.825, 6.381, 15.565], [-1.159, 1.25, 15.774], [-7.537, 8.218, 15.513], [1.448, 0.734, 14.319], [0.046, 5.83, 14.949], [-3.759, 8.795, 16.087], [-5.907, 3.528, 17.854], [-0.739, 2.82, 17.892], [-7.234, 9.487, 17.724], [-2.859, 5.098, 17.889], [2.564, 3.62, 17.808], [-8.456, 6.914, 17.721], [0.434, 5.732, 18.226], [1.453, 0.752, 17.824], [-5.409, 6.725, 17.962], [-2.463, 6.496, 20.136], [-1.053, 1.188, 19.921], [-7.636, 7.942, 19.954], [-4.45, 4.445, 19.946], [0.937, 3.179, 19.905], [-5.703, 9.884, 19.834], [-1.76, 3.832, 20.044], [3.644, 2.502, 19.896], [-7.131, 5.15, 19.668], [0.188, 5.864, 21.59], [1.627, 0.476, 21.305], [-5.085, 7.284, 21.351], [-2.938, 4.909, 22.212], [2.514, 3.619, 22.046], [-8.188, 6.333, 22.04], [-6.071, 4.189, 22.743], [-0.686, 2.728, 22.707], [-7.372, 9.495, 22.716]]}, "structure_relaxed_in_r2scan": {"lattice_angstrom": [[4.015, 4.015, 0.0], [-12.044, 8.029, 0.0], [-3.916, 4.81, 39.738]], "species": ["Rh", "Rh", "Rh", "Rh", "Rh", "Rh", "Rh", "Rh", "Rh", "As", "La", "La", "As", "La", "Rh", "Rh", "Rh", "Rh", "Rh", "Rh", "As", "As", "As", "Al", "Al", "La", "Al", "La", "Al", "Al", "As", "As", "As", "As", "As", "Ga", "Ga", "Ga", "Ga", "Ga", "As", "As", "As", "As", "As", "Al", "Al", "Al", "Al", "Al", "As", "As", "As", "As", "As", "Ga", "Ga", "Ga", "Ga", "Ga", "As", "As", "As", "As", "As", "Al", "Al", "Al", "Al", "Al", "As", "As", "As", "As", "As", "Ga", "Ga", "Ga", "Ga", "Ga", "As", "As", "As", "As", "As", "Al", "Al", "Al", "Al", "Al", "As", "As", "As", "As", "Ga", "As", "Ga", "La", "Ga", "Rh", "Rh", "Rh", "Rh", "Rh", "Ga", "Rh", "Ga", "As", "As", "La", "La", "La", "Rh", "Rh", "Ga", "As", "Rh", "Rh", "Rh", "Rh", "Rh", "Rh", "Rh", "Rh", "Rh", "La", "La", "La", "Rh", "Rh", "Rh", "Rh", "Rh", "Rh", "La", "La", "La", "Rh", "Rh", "Rh", "Rh", "Rh", "Rh", "Rh", "Rh", "Rh", "La", "La", "La", "Rh", "Rh", "Rh", "La", "La", "La"], "cartesian_positions_angstrom": [[-0.285, 1.332, -15.59], [-6.861, 7.902, -15.613], [-1.494, 6.704, -15.682], [-6.251, 5.295, -15.632], [-2.842, 2.025, -15.411], [-0.867, 4.005, -15.422], [-4.238, 7.236, -15.35], [-7.654, 10.606, -15.27], [-9.611, 8.623, -15.253], [-11.399, 8.34, -13.653], [-5.027, 9.833, -13.706], [-3.308, 4.738, -13.585], [-7.798, 8.71, -13.486], [1.549, 3.48, -13.551], [-2.413, 7.918, -13.488], [-0.544, 5.871, -13.363], [-6.223, 6.714, -13.163], [-0.995, 2.172, -13.033], [-9.617, 8.597, -11.877], [-7.715, 10.636, -11.876], [-4.208, 7.207, -11.991], [-0.87, 4.212, -11.605], [-5.055, 3.479, -11.429], [-6.88, 5.173, -11.327], [0.159, 1.011, -11.141], [-2.669, 1.986, -10.546], [-9.52, 10.228, -10.093], [-6.472, 8.053, -10.238], [-10.079, 7.086, -10.077], [-1.998, 5.878, -9.79], [-8.09, 5.941, -8.864], [0.172, 2.065, -8.72], [-4.219, 5.962, -8.723], [-7.837, 10.121, -8.358], [-0.187, 6.051, -8.152], [-3.977, 7.919, -7.234], [0.044, 0.166, -7.106], [-0.024, 3.958, -7.044], [-7.984, 8.005, -7.058], [-4.085, 4.164, -7.023], [-10.01, 8.034, -5.67], [-2.081, 8.064, -5.651], [-5.95, 8.006, -5.705], [2.033, 4.011, -5.678], [-2.043, 3.996, -5.641], [-6.022, 10.037, -4.256], [-2.007, 6.022, -4.256], [-6.022, 6.022, -4.256], [-10.037, 10.037, -4.256], [-2.007, 2.007, -4.256], [-8.029, 6.022, -2.844], [0.0, 6.022, -2.844], [-4.015, 6.022, -2.844], [-8.029, 10.037, -2.844], [0.0, 2.007, -2.844], [-8.029, 8.029, -1.422], [-4.015, 4.015, -1.422], [-4.015, 8.029, -1.422], [0.0, 0.0, -1.422], [0.0, 4.015, -1.422], [-10.037, 8.029, 0.0], [-2.007, 8.029, 0.0], [-6.022, 8.029, 0.0], [2.007, 4.015, 0.0], [-2.007, 4.015, 0.0], [-6.022, 10.037, 1.411], [-2.007, 6.022, 1.411], [-6.022, 6.022, 1.411], [-10.037, 10.037, 1.411], [-2.007, 2.007, 1.411], [-8.029, 6.022, 2.822], [0.0, 6.022, 2.822], [-4.015, 6.022, 2.822], [-8.029, 10.037, 2.822], [0.0, 2.007, 2.822], [-8.029, 8.029, 4.245], [-4.015, 4.015, 4.245], [-4.015, 8.029, 4.245], [0.0, 0.0, 4.245], [0.0, 4.015, 4.245], [-10.015, 8.061, 5.726], [-2.025, 8.098, 5.644], [-6.026, 8.03, 5.722], [2.039, 3.928, 5.661], [-2.022, 4.047, 5.608], [-2.068, 6.067, 6.97], [-2.014, 1.993, 6.892], [-9.971, 10.03, 7.236], [-5.951, 10.067, 7.134], [-6.078, 6.014, 7.189], [-0.15, 2.274, 8.471], [0.017, 5.982, 8.272], [-7.769, 9.935, 8.77], [-8.081, 5.615, 8.75], [-2.631, 3.932, 9.44], [-4.006, 5.966, 8.592], [-6.997, 7.782, 9.661], [-1.73, 7.768, 9.973], [2.365, 4.612, 9.764], [-10.018, 10.22, 9.71], [4.475, 3.447, 10.715], [-0.254, 4.249, 10.006], [-2.276, 2.517, 11.381], [-4.646, 7.615, 10.406], [0.132, 1.941, 11.394], [-8.239, 6.31, 11.238], [-5.844, 6.106, 11.994], [-9.575, 8.422, 11.489], [-0.451, 5.94, 12.014], [-6.914, 9.343, 12.647], [-2.961, 4.795, 12.935], [2.154, 3.898, 12.889], [-5.635, 3.912, 13.26], [-0.66, 2.783, 13.61], [-4.016, 7.912, 12.871], [-8.065, 6.56, 13.731], [-5.641, 6.528, 14.422], [-1.954, 3.842, 15.8], [3.469, 2.619, 15.557], [-4.611, 4.514, 15.821], [0.817, 3.282, 15.891], [-5.948, 10.37, 15.471], [-2.889, 6.463, 15.433], [-1.182, 1.267, 15.825], [-7.565, 8.191, 15.507], [1.467, 0.774, 14.368], [0.04, 5.862, 14.94], [-3.769, 8.813, 16.124], [-5.82, 3.463, 17.812], [-0.759, 2.853, 17.919], [-7.188, 9.483, 17.697], [-2.956, 5.158, 17.839], [2.624, 3.554, 17.803], [-8.574, 7.029, 17.754], [0.499, 5.641, 18.199], [1.371, 0.792, 17.839], [-5.436, 6.749, 18.099], [-2.473, 6.471, 20.116], [-1.038, 1.155, 19.91], [-7.642, 7.941, 19.994], [-4.458, 4.436, 19.908], [0.971, 3.16, 19.908], [-5.697, 9.852, 19.854], [-1.793, 3.858, 20.008], [3.667, 2.496, 19.926], [-7.137, 5.11, 19.76], [0.207, 5.817, 21.556], [1.643, 0.49, 21.331], [-5.118, 7.218, 21.436], [-2.96, 4.836, 22.189], [2.568, 3.635, 22.079], [-8.184, 6.257, 22.066], [-6.089, 4.086, 22.76], [-0.702, 2.704, 22.695], [-7.361, 9.481, 22.763]]}}], "notes_on_the_results": {"notes": ["in cell 1 the two interfaces together are rich in the semiconductor's anions, as the search could choose among a face's endings and add atoms; a real contact with fewer to draw on could have another barrier", "in all of its cells the two crystals have mixed, so the interface isn't abrupt: the barrier there is that of the mixed layer found, and not of the contact's own crystal and face, and the interface energy includes the heat of that reaction, as far as this thin cell and short search let it go", "the search could add or remove atoms at the chemical potentials given, as if from a reservoir, and the interface energy includes what that gained; had the two crystals been their only source, with pure elements left over or the alloy's proportions shifted, the same cells would give 0.40 J/m², or less if those elements reacted in turn", "along (001) this ordered alloy is a stack of pure planes, and the search tried only three of each face's four endings, so which parent compound's layer meets the contact, and a surplus of up to a plane, may come from that limit or from only a slight preference"]}, "run_times": ["structure search with the learned potential PET-MAD, 2 runs (94 to 155 atoms): 520 to 873 s each on 16 vCPUs (AMD EPYC).", "r²SCAN relaxation of a contact's cell in our DFT code, 2 runs (94 to 155 atoms): 189 to 201 s each on 16 vCPUs (AMD EPYC, Intel Xeon).", "r²SCAN single point of a contact's cell in our DFT code (94 atoms): 112 s on 16 vCPUs (Intel Xeon).", "r²SCAN single point of the bulk semiconductor in our DFT code (4 atoms): 3 s on 16 vCPUs (AMD EPYC).", "r²SCAN single points of the bulk references in our DFT code, 6 runs (1 to 12 atoms): 4 to 17 s each on 8 vCPUs (AMD EPYC, Intel Xeon).", "r²SCAN single points of the bulk references in our DFT code (1 atoms): 5 s on 16 vCPUs (AMD EPYC).", "r²SCAN single point of a contact's cell in our DFT code (155 atoms): 135 s on 32 vCPUs (AMD EPYC)."]}